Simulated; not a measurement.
{"formula": "YBi(AsO4)2", "space_group": "I-4m2", "property": "Seebeck coefficient against doping and temperature", "of": {"carriers": "electrons"}, "method": {"name": "Boltzmann equation at a constant relaxation time, on r²SCAN's bands with spin–orbit coupling", "program": "The DFT code and BoltzTraP2 26.3.1", "known_error": "In our only tests with gaps over 1 eV in r²SCAN, on three oxides and TiCoSb, whose gaps reach 2.2 eV, it fell short of all 14 measured coefficients, typically by a third."}, "notes": ["BoltzTraP2 interpolated the bands from 171 k-points that symmetry leaves distinct, and misses further points near the edges by about 1 meV.", "Each mass is that of one parabolic band with as many electrons and the same conductivity or Seebeck coefficient.", "The values without an axis are for grains of all orientations side by side.", "While one sign of carrier conducts, the coefficient depends on how the relaxation time changes with energy, and not on its length. The second set of values has scattering in proportion to the density of states, which in doped crystals missed measurements by more, nearly always falling short, and sometimes had the wrong sign.", "The highest power factor is sought among the dopings of 10¹⁷ to 10²¹ per cm³ that give the coefficient the carriers' own sign, and leave the Fermi level within 0.5 eV of the gap.", "Doping only moves the Fermi level in the static crystal's bands, which is crude at 10²¹ per cm³. Phonon drag and polarons are left out, and whether the crystal can be so doped or so heated isn't calculated.", "The remaining notes are on the crystal's structure and ground state.", "With spin–orbit coupling a gap in r²SCAN is usually too narrow, so it needn't be nearer the real one than the gap without."], "structure": {"cell": {"a": 7.176, "c": 6.371}, "sites": [["Y", "2a", 0, 0, 0], ["Bi", "2c", 0, 0.5, 0.25], ["As", "2b", 0, 0, 0.5], ["As", "2d", 0, 0.5, 0.75], ["O", "8i", 0.1764, 0, 0.676], ["O", "8i", 0.3171, 0, 0.0825]], "relaxed_in": "r²SCAN", "starting_structure": "a calculated one, made by putting other elements into a structure from the Materials Project or the Crystallography Open Database and relaxing it with the learned potential PET-OMat"}, "values": {"net_doping_per_cm3": [1e+18, 1e+19, 1e+20, 1e+21], "seebeck_coefficient_microvolt_per_K": {"300 K": [-534, -338, -158, -38], "600 K": [-625, -427, -234, -78], "900 K": [-676, -478, -283, -112]}, "seebeck_coefficient_with_scattering_by_density_of_states_microvolt_per_K": {"300 K": [-470, -276, -114, -12], "600 K": [-570, -373, -185, -32], "900 K": [-621, -423, -229, -58]}, "seebeck_coefficient_by_axis_microvolt_per_K": {"a": {"300 K": [-535, -339, -158, -37], "600 K": [-624, -427, -234, -76], "900 K": [-675, -477, -282, -110]}, "c": {"300 K": [-508, -312, -143, -62], "600 K": [-635, -438, -254, -116], "900 K": [-710, -512, -320, -149]}}, "conductivity_over_relaxation_time_1e18_per_ohm_m_s": {"300 K": [0.033, 0.33, 3.2, 26], "600 K": [0.03, 0.3, 3.0, 24], "900 K": [0.027, 0.27, 2.7, 23]}, "conductivity_over_relaxation_time_by_axis_1e18_per_ohm_m_s": {"a": {"300 K": [0.047, 0.47, 4.6, 37], "600 K": [0.044, 0.44, 4.3, 35], "900 K": [0.04, 0.4, 3.9, 32]}, "c": {"300 K": [0.0036, 0.035, 0.3, 3.3], "600 K": [0.003, 0.03, 0.29, 3.3], "900 K": [0.0031, 0.031, 0.31, 3.4]}}, "fermi_level_above_the_conduction_band_bottom_eV": {"300 K": [-0.09, -0.03, 0.05, 0.24], "600 K": [-0.25, -0.12, 0.01, 0.23], "900 K": [-0.42, -0.24, -0.05, 0.2]}, "conductivity_mass_in_electron_masses": {"300 K": [0.86, 0.86, 0.89, 1.1], "600 K": [0.93, 0.93, 0.95, 1.2], "900 K": [1.0, 1.0, 1.0, 1.2]}, "seebeck_mass_in_electron_masses": {"300 K": [1.4, 1.4, 1.4, 1.3], "600 K": [1.4, 1.4, 1.4, 1.4], "900 K": [1.4, 1.4, 1.4, 1.4]}, "highest_power_factor_over_relaxation_time_1e10_W_per_m_K2_s": {"300 K": 8.0, "600 K": 19, "900 K": 31}, "doping_at_that_power_factor_per_cm3": {"300 K": 1e+20, "600 K": 3e+20, "900 K": 5e+20}, "seebeck_coefficient_at_that_power_factor_microvolt_per_K": {"300 K": -137, "600 K": -152, "900 K": -157}, "gap_of_these_bands_eV": 3.33}, "ground_state": {"method": "r²SCAN", "program": "dft", "energy_above_hull_meV_per_atom": 13, "magnetic_order": "none"}, "notes_on_the_results": {"notes": ["The bands have a gap of 3.33 eV, against a gap of 3.90 eV without spin–orbit coupling.", "Within 0.3 eV of their bottom, the conduction bands have minima at the zone-boundary point k = (0.5, 0.5, 0.5) (2 valleys, in one spin–orbit branch). Here k is in the reciprocal axes of the conventional cell. Valleys with a barrier of under 15 meV between them count as one. Where the coupling parts the spins, a valley that is named for a point may lie beside it.", "The remaining notes are on the crystal's structure and ground state.", "Without spin–orbit coupling, a wide gap in r²SCAN of an oxide of Bi is typically within about 10% of the measured edge of absorption."]}, "run_times": {"this_property": ["r²SCAN+SOC single point with band energies, 3 runs (12 atoms, 4×4×4 k-mesh): from 14 s (bands at 36 k-points) to 27 s (bands at 97 k-points) on 16 vCPUs, summing to 61 s.", "BoltzTraP2, band interpolation and Boltzmann transport (12 atoms, 10 bands, 171 irreducible k-points): 5 s on 4 vCPUs (Intel Xeon).", "BoltzTraP2, band interpolation and search for valleys (12 atoms, 10 bands, 171 irreducible k-points): 2 s on 4 vCPUs (Intel Xeon).", "Together these used 17 vCPU-minutes."]}}